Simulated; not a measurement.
{"formula": "Ta5VC6", "space_group": "C2/m", "property": "Bader charges", "method": {"name": "r²SCAN, with Bader's analysis of the density", "program": "our DFT code", "known_error": "In our tests on over 100 crystals, our DFT code's and VASP's mean charges of an element differed by 0.01 e in the median, and by about 0.3 e at most, in perchlorates, where our DFT code's match a calculation with all the electrons."}, "notes": ["A Bader charge is not an oxidation state: in a salt it's usually smaller, and in an alloy it also counts how the atoms share the space.", "Our own script averages the atoms' charges, and gives any maximum of the density on a bond between two like atoms of a non-metal or metalloid to those atoms.", "Electrons between the atoms, as in an electride, count as an atom's unless the density has a maximum there.", "The values leave out spin–orbit coupling.", "The remaining notes are on the crystal's structure and ground state.", "r²SCAN can give a metal moments that are too large, or that the real one lacks, and can choose the wrong order."], "structure": {"cell": {"a": 5.424, "b": 9.405, "c": 5.418, "beta": 109.38}, "sites": [["Ta", "2a", 0, 0, 0], ["Ta", "4g", 0, 0.337, 0], ["Ta", "4h", 0, 0.1658, 0.5], ["V", "2d", 0, 0.5, 0.5], ["C", "4i", 0.2518, 0, 0.7478], ["C", "8j", 0.2488, 0.3339, 0.7489]], "relaxed_in": "r²SCAN", "starting_structure": "a calculated one from the Alexandria database"}, "values": {"mean_charges_e": {"Ta": 2.04, "V": 1.52, "C": -1.95}, "mean_basin_volumes_Å3": {"Ta": 10.5, "V": 8.3, "C": 11.6}}, "ground_state": {"method": "r²SCAN", "program": "our DFT code", "energy_above_hull_meV_per_atom": 19, "magnetic_order": "antiferromagnetic"}, "run_times": {"this_property": ["Our DFT code, r²SCAN single point with Bader charges (24 atoms, 400 k-points, spin-polarised): 1.7 min on 16 vCPUs (AMD EPYC)."]}}